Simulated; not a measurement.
{"formula": "Nb4ZnSnC2", "space_group": "P-6m2", "property": "electric field gradients and quadrupole couplings", "method": {"name": "r²SCAN", "program": "dft", "known_error": "In our tests on 74 crystals, 83 quadrupole couplings of various elements lay typically 10% from the measured ones, and within 25% four times in five, though small ones can be far off."}, "notes": ["The gradients are for atoms at rest. Vzz is the tensor's principal value of largest size. A coupling is the size of eQVzz/h, for the isotope's tabulated quadrupole moment Q (Stone, IAEA, INDC(NDS)-0833, 2021). A site's number counts its element's sites in the structure's order.", "Spin–orbit coupling is left out, which can move the gradients at and beside Sn. In our tests it moved some heavy elements' by next to nothing, and Bi's in Bi₂Se₃ by over half."], "caution": "Some of these results are doubtful; see the notes after them.", "structure": {"cell": {"a": 3.196, "c": 13.741}, "sites": [["Nb", "2g", 0, 0, 0.3302], ["Nb", "2h", "1/3", "2/3", 0.159], ["Zn", "1a", 0, 0, 0], ["Sn", "1d", "1/3", "2/3", 0.5], ["C", "2i", "2/3", "1/3", 0.2424]], "relaxed_in": "r²SCAN", "starting_structure": "a calculated one from the Open Quantum Materials Database"}, "values": {"sites": {"Nb1": {"Vzz_1e21_V_per_m2": 2.55, "asymmetry": 0.0, "Vzz_axis": "along c", "isotope": "93Nb", "quadrupole_coupling_size_MHz": 19.7, "highest_NQR_line_MHz": 3.29}, "Nb2": {"Vzz_1e21_V_per_m2": 3.31, "asymmetry": 0.0, "Vzz_axis": "along c", "isotope": "93Nb", "quadrupole_coupling_size_MHz": 25.6, "highest_NQR_line_MHz": 4.26}, "Zn": {"Vzz_1e21_V_per_m2": -8.71, "asymmetry": 0.0, "isotope": "67Zn", "quadrupole_coupling_size_MHz": 25.7, "highest_NQR_line_MHz": 7.71}, "Sn": {"Vzz_1e21_V_per_m2": -25.9, "asymmetry": 0.0}, "C": {"Vzz_1e21_V_per_m2": 0.07, "asymmetry": 0.0}}}, "ground_state": {"method": "r²SCAN", "program": "dft", "energy_above_hull_meV_per_atom": 57, "magnetic_order": "none"}, "notes_on_the_results": {"notes": ["By Löwdin's projections, Nb1's d orbitals hold 4.23 electrons, and dxy + dx²−y² − (dxz + dyz)/2 − dz² is −0.04, with z along the axis of Vzz; Nb2's d orbitals hold 4.27 electrons, and dxy + dx²−y² − (dxz + dyz)/2 − dz² is −0.09, with z along the axis of Vzz. These counts move charge from anions to cations, so they compare only between sites with like neighbours, and to about 0.03 electron. A positive imbalance makes Vzz more positive, but uneven p orbitals, which aren't counted, often outweigh it.", "At Zn, Sn and C, a coarser mesh of k-points may change the gradient by up to a quarter, or by 0.04 × 10²¹ V/m² where it is small."]}, "run_times": {"this_property": ["r²SCAN single point with electric field gradients (8 atoms, 4,056 k-points): 21 s on 16 vCPUs (AMD EPYC).", "r²SCAN single point with electric field gradients (8 atoms, 2,000 k-points): 32 s on 4 vCPUs (AMD EPYC).", "r²SCAN single point (8 atoms, 1,024 k-points): 29 s on 4 vCPUs (Intel Xeon).", "Together these used 9.7 vCPU-minutes."]}}